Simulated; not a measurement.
{"formula": "AgAlSe2", "space_group": "I-42d", "property": "point defect", "of": {"defect": "interstitial H"}, "method": {"name": "HSE06 supercell at one k-point, with the atoms held where r²SCAN left them after a search in PBEsol, and corrected for its size", "program": "VASP 6.6.1, with our DFT code for the band gap and the permittivities, and pydefect 0.10.1 for the correction", "known_error": "Hydrogen's levels were 0.09 eV from measured ones on average in eight semiconductors."}, "notes": ["Charges from +1 to −1 were calculated, in a supercell of 48 atoms whose images lie 11.0 Å apart. There, at one k-point, VASP relaxed eleven defect structures with PBEsol, and then, with r²SCAN, the best at each charge that the defect held. A relaxation stops, often at its first step in the second functional, once it is predicted to gain under 4 meV more in the first or 8 meV in the second, and that gain is counted. One that runs out of steps may have up to 50 meV left. The size correction (after Kumagai and Oba) uses a static permittivity of 8.2 to 8.6 by axis.", "Only a few of its possible places were calculated, so a lower one may have been missed. Only the nearest neighbours are listed, so longer bonds may be left out.", "The remaining notes are on the crystal's structure and ground state.", "r²SCAN puts Cu's and Ag's filled d levels too high, so such a compound's gap is typically 0.6 to 1.1 eV too narrow, and can close."], "caution": "Some of these results are doubtful; see the notes after them.", "structure": {"cell": {"a": 6.001, "c": 10.935}, "sites": [["Ag", "4a", 0, 0, 0], ["Al", "4b", 0, 0, 0.5], ["Se", "8d", 0.2875, 0.25, 0.125]], "relaxed_in": "r²SCAN", "starting_structure": "a measured one from the Crystallography Open Database"}, "values": {"host_band_gap_eV": 2.31, "stable_charges": null, "transition_levels": [{"charges": "+1/-1", "above_valence_band_eV": null, "below_conduction_band_eV": null}]}, "ground_state": {"method": "r²SCAN", "program": "our DFT code", "energy_above_hull_meV_per_atom": 0, "magnetic_order": "none"}, "notes_on_the_results": {"notes": ["VASP then ran HSE06 on three of the defect's structures and on the perfect cell, with the atoms held. Those are the states that were stable in r²SCAN or might become so, and the hybrid hasn't tested any other charge. The valence-band top is the perfect cell's highest level, moved by r²SCAN's step from its k-point to the true top, and the gap of 2.3 eV is HSE06's by our DFT code.", "As the Fermi level rises through the gap, the defect's charge seems to go from +1 to −1. (+1/−1) isn't settled: at a charge of 0, the search for a trapped electron found only one that has at most a quarter of its orbital on any one atom, and whose depth this method can't give. Such a carrier can still be a small polaron that one atom shares with its neighbours. By r²SCAN or r²SCAN+rVV10, with the self-interaction taken out, most that we examined had over two thirds of their orbital on seven atoms. Whatever that state's energy, the charges +1 and −1 cross 1.50 eV above the valence-band top and 0.80 eV below the conduction-band bottom, so the donor level is at least that deep. The charge of −1 may not be stable at all, since the state at a charge of 0 may lie lower.", "Counting from the valence-band top, the study from r²SCAN's energies, in the same gap, has (+1/−1) unsettled at 1.41 eV.", "At a charge of +1, it has 1 Se at 1.52 Å, and one Ag atom has moved 0.7 Å away from it. At a charge of −1, it has 2 Al at 1.78 to 1.81 Å.", "These further numbers aren't settled. By HSE06's own states, at +1, 0 and −1, (+1/0) lies 0.25 eV inside the conduction band."]}, "run_times": {"this_property": ["Our DFT code, r²SCAN single point (8 atoms, 75 k-points): 19 s on 4 vCPUs (Intel Xeon).", "Our DFT code, HSE06 single point with band energies (8 atoms, 75 k-points, bands at 2 k-points): 33 s on 16 vCPUs (Intel Xeon).", "Our DFT code, r²SCAN single point with band energies (8 atoms, 5×5×5 k-mesh, bands at 4 k-points): 10 s on 4 vCPUs (Intel Xeon).", "Our DFT code, r²SCAN DFPT Γ-point phonons, permittivity and Born charges with their ground state (8 atoms, 75 k-points, 672-point k-mesh for the field's response in a reduced basis): 12 min on 16 vCPUs (Intel Xeon).", "pydefect, finite-size charge corrections, 19 runs: 2 to 3 s each on 4 vCPUs (AMD EPYC), summing to 48 s.", "Its runs, timed or not, include those on the perfect crystal, and the semilocal search for the defect's structures."]}}